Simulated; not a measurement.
{"formula": "Ca4SnSb", "space_group": "P4/mmm", "property": "electric field gradients and quadrupole couplings", "method": {"name": "r²SCAN", "program": "dft", "known_error": "In our tests on 74 crystals, 83 quadrupole couplings of various elements lay typically 10% from the measured ones, and within 25% four times in five, though small ones can be far off."}, "notes": ["The gradients are for atoms at rest. Vzz is the tensor's principal value of largest size. A coupling is the size of eQVzz/h, for the isotope's tabulated quadrupole moment Q (Stone, IAEA, INDC(NDS)-0833, 2021).", "Spin–orbit coupling is left out, which can move the gradients at and beside Sn and Sb. In our tests it moved some heavy elements' by next to nothing, and Bi's in Bi₂Se₃ by over half."], "caution": "Some of these results are doubtful; see the notes after them.", "values": {"sites": {"Ca": {"Vzz_1e21_V_per_m2": -0.94, "asymmetry": 0.72, "isotope": "43Ca", "quadrupole_coupling_size_MHz": 0.923, "highest_NQR_line_MHz": 0.187}, "Sn": {"Vzz_1e21_V_per_m2": 1.72, "asymmetry": 0.0}, "Sb": {"Vzz_1e21_V_per_m2": -1.04, "asymmetry": 0.0, "Vzz_axis": "along c", "isotope": "121Sb", "quadrupole_coupling_size_MHz": 13.7, "highest_NQR_line_MHz": 4.1}}}, "structure": {"cell": {"a": 5.282, "c": 7.441}, "sites": [["Ca", "4i", 0, 0.5, 0.2454], ["Sn", "1a", 0, 0, 0], ["Sb", "1d", 0.5, 0.5, 0.5]], "relaxed_in": "r²SCAN", "starting_structure": "a calculated one from the Alexandria database"}, "ground_state": {"method": "r²SCAN", "program": "dft", "energy_above_hull_meV_per_atom": 43, "magnetic_order": "none"}, "notes_on_the_results": {"notes": ["By Löwdin's projections, Sb's p orbital along the axis of Vzz holds 1.45 electrons, and the two across it 1.45 each on average. These counts move charge from anions to cations, so they compare only between sites with like neighbours, and to about 0.03 electron. In our tests an imbalance of under 0.2 electron followed the gradient poorly.", "At Ca and Sn, a coarser mesh of k-points may change the gradient by up to a quarter, or by 0.04 × 10²¹ V/m² where it is small."]}, "run_times": {"this_property": ["r²SCAN single point with electric field gradients (6 atoms, 1,936 k-points): 10 s on 16 vCPUs (AMD EPYC).", "r²SCAN single point with electric field gradients (6 atoms, 864 k-points): 18 s on 4 vCPUs (AMD EPYC).", "r²SCAN single point (6 atoms, 490 k-points): 21 s on 4 vCPUs (AMD EPYC).", "Together these used 5.3 vCPU-minutes."]}}